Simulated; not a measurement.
{"formula": "V3W3Cr", "space_group": "P-1", "property": "electric field gradients and quadrupole couplings", "method": {"name": "r²SCAN", "program": "dft", "known_error": "In our tests on 74 crystals, 83 quadrupole couplings of various elements lay typically 10% from the measured ones, and within 25% four times in five, though small ones can be far off."}, "notes": ["The gradients are for atoms at rest. Vzz is the tensor's principal value of largest size. A coupling is the size of eQVzz/h, for the isotope's tabulated quadrupole moment Q (Stone, IAEA, INDC(NDS)-0833, 2021). A site's number counts its element's sites in the structure's order.", "Spin–orbit coupling is left out, which can move the gradients at and beside W. In our tests it moved some heavy elements' by next to nothing, and Bi's in Bi₂Se₃ by over half.", "We haven't compared a gradient at W1, W2 and W3 with measurement, so the known error doesn't cover it.", "The remaining notes are on the crystal's structure and ground state.", "r²SCAN puts the magnetic metals Cr, Fe and Co too low in energy beside many of their compounds, so one that has been made can seem unstable, most of all where that element is among its competing phases."], "caution": "Some of these results are doubtful; see the notes after them.", "structure": {"cell": {"a": 5.066, "b": 6.605, "c": 6.65, "alpha": 99.01, "beta": 102.48, "gamma": 109.9}, "sites": [["V", "2i", 0.062, 0.4619, 0.3153], ["V", "2i", 0.2169, 0.3935, 0.9688], ["V", "2i", 0.3578, 0.82, 0.1016], ["W", "2i", 0.0705, 0.9629, 0.8238], ["W", "2i", 0.2156, 0.8868, 0.4647], ["W", "2i", 0.3643, 0.331, 0.6106], ["Cr", "2i", 0.4992, 0.7482, 0.7526]], "relaxed_in": "r²SCAN", "starting_structure": "a calculated one from the Alexandria database"}, "values": {"sites": {"V1": {"Vzz_1e21_V_per_m2": 0.79, "asymmetry": 0.96, "Vzz_axis": "towards a neighbouring V", "isotope": "51V", "quadrupole_coupling_size_MHz": 0.988, "highest_NQR_line_MHz": 0.191}, "V2": {"Vzz_1e21_V_per_m2": -0.64, "asymmetry": 0.71, "Vzz_axis": "at 80° to its shortest bond (to Cr)", "isotope": "51V", "quadrupole_coupling_size_MHz": 0.807, "highest_NQR_line_MHz": 0.164}, "V3": {"Vzz_1e21_V_per_m2": -0.97, "asymmetry": 0.81, "Vzz_axis": "towards a neighbouring W", "isotope": "51V", "quadrupole_coupling_size_MHz": 1.22, "highest_NQR_line_MHz": 0.243}, "W1": {"Vzz_1e21_V_per_m2": -4.1, "asymmetry": 0.15}, "W2": {"Vzz_1e21_V_per_m2": -3.67, "asymmetry": 0.5}, "W3": {"Vzz_1e21_V_per_m2": 2.42, "asymmetry": 0.58}, "Cr": {"Vzz_1e21_V_per_m2": -0.45, "asymmetry": 0.24, "isotope": "53Cr", "quadrupole_coupling_size_MHz": 1.63, "highest_NQR_line_MHz": 0.821}}}, "ground_state": {"method": "r²SCAN", "program": "dft", "energy_above_hull_meV_per_atom": 64, "magnetic_order": "none"}, "notes_on_the_results": {"notes": ["At V1, a coarser mesh of k-points changes the gradient by 7%.", "At V2, a coarser mesh of k-points changes the gradient by 9%.", "At V3, a coarser mesh of k-points changes the gradient by 6%.", "By Löwdin's projections, V1's d orbitals hold 3.97 electrons, and dxy + dx²−y² − (dxz + dyz)/2 − dz² is +0.01, with z along the axis of Vzz; V2's d orbitals hold 3.96 electrons, and dxy + dx²−y² − (dxz + dyz)/2 − dz² is −0.04, with z along the axis of Vzz; V3's d orbitals hold 3.94 electrons, and dxy + dx²−y² − (dxz + dyz)/2 − dz² is −0.06, with z along the axis of Vzz. These counts move charge from anions to cations, so they compare only between sites with like neighbours, and to about 0.03 electron. A positive imbalance makes Vzz more positive, but uneven p orbitals, which aren't counted, often outweigh it.", "At W1, W2, W3 and Cr, a coarser mesh of k-points may change the gradient by up to a quarter, or by 0.04 × 10²¹ V/m² where it is small.", "Where the asymmetry is near 1, Vzz's sign and axis say little."]}, "run_times": {"this_property": ["r²SCAN single point with electric field gradients, 2 runs (14 atoms): 39 s (540 k-points) and 46 s (1,040 k-points) on 16 vCPUs.", "r²SCAN single point (14 atoms, 540 k-points): 87 s on 16 vCPUs (Intel Xeon).", "Together these used 46 vCPU-minutes."]}}